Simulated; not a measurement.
{"formula": "Zr4SnGe", "space_group": "P4/mcc", "property": "electric field gradients and quadrupole couplings", "method": {"name": "r²SCAN", "program": "dft", "known_error": "In our tests on 74 crystals, 83 quadrupole couplings of various elements lay typically 10% from the measured ones, and within 25% four times in five, though small ones can be far off."}, "notes": ["The gradients are for atoms at rest. Vzz is the tensor's principal value of largest size. A coupling is the size of eQVzz/h, for the isotope's tabulated quadrupole moment Q (Stone, IAEA, INDC(NDS)-0833, 2021).", "Spin–orbit coupling is left out, which can move the gradients at and beside Sn. In our tests it moved some heavy elements' by next to nothing, and Bi's in Bi₂Se₃ by over half."], "caution": "Some of these results are doubtful; see the notes after them.", "structure": {"cell": {"a": 6.797, "c": 5.577}, "sites": [["Zr", "8m", 0.1625, 0.3562, 0], ["Sn", "2a", 0, 0, 0.25], ["Ge", "2c", 0.5, 0.5, 0.25]], "relaxed_in": "r²SCAN", "starting_structure": "a calculated one from the Alexandria database"}, "values": {"sites": {"Zr": {"Vzz_1e21_V_per_m2": 2.58, "asymmetry": 0.78, "isotope": "91Zr", "quadrupole_coupling_size_MHz": 11.0, "highest_NQR_line_MHz": 3.01}, "Sn": {"Vzz_1e21_V_per_m2": 17.9, "asymmetry": 0.0}, "Ge": {"Vzz_1e21_V_per_m2": 13.7, "asymmetry": 0.0, "Vzz_axis": "along c (towards a neighbouring Ge)", "isotope": "73Ge", "quadrupole_coupling_size_MHz": 65.0, "highest_NQR_line_MHz": 10.8}}}, "ground_state": {"method": "r²SCAN", "program": "dft", "energy_above_hull_meV_per_atom": 56, "magnetic_order": "none"}, "notes_on_the_results": {"notes": ["By Löwdin's projections, Ge's p orbital along the axis of Vzz holds 0.86 electrons, and the two across it 1.16 each on average. These counts move charge from anions to cations, so they compare only between sites with like neighbours, and to about 0.03 electron. In our tests such counts followed large changes of a gradient, but not always those of about 10%.", "At Zr and Sn, a coarser mesh of k-points may change the gradient by up to a quarter, or by 0.04 × 10²¹ V/m² where it is small."]}, "run_times": {"this_property": ["r²SCAN single point with electric field gradients (12 atoms, 768 k-points): 12 s on 16 vCPUs (AMD EPYC).", "r²SCAN single point with electric field gradients (12 atoms, 350 k-points): 20 s on 4 vCPUs (AMD EPYC).", "r²SCAN single point (12 atoms, 350 k-points): 26 s on 4 vCPUs (AMD EPYC).", "Together these used 6.3 vCPU-minutes."]}}